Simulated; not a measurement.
{"formula": "CsCl", "space_group": "Pm-3m", "property": "sound speeds, the Debye temperature, and rough estimates of the thermal conductivity", "method": {"name": "Christoffel's equation for sound, starting from the crystal as relaxed in LDA", "program": "dft", "run_in": "LDA", "by_quantity": ["Debye temperature, longitudinal speed of sound, transverse speed of sound: LDA, from the elastic constants"], "in_general": "The elastic constants, from strained cells in the ground state's own method, give the speeds and the Debye temperature. Cahill's model gives the conductivity of a glass, and Slack's formula a rough one for the crystal, with no scattering calculated and the anharmonicity guessed from Poisson's ratio. In our test on 51 measured crystals, with r²SCAN's elastic constants, Slack's was typically off by a factor of 2.6, either way. The ground state's own program gives the stresses. Our own scripts fit the elastic constants to them, and apply the published formulas."}, "values": {"longitudinal_sound_speed_of_a_polycrystal_in_km/s": 3.13, "shear_sound_speed_of_a_polycrystal_in_km/s": 1.78, "Debye_mean_of_the_sound_speeds_in_km/s": 1.98, "highest_sound_speed_in_any_direction_in_km/s": 3.15, "lowest_sound_speed_in_any_direction_in_km/s": 1.76, "acoustic_impedance_of_a_polycrystal_in_MRayl": 14.0, "Debye_temperature_from_the_elastic_constants_in_K": 187, "least_lattice_thermal_conductivity_at_300_K_by_Cahill's_model_in_W/(m_K)": 0.37, "lattice_thermal_conductivity_at_300_K_by_Slack's_formula_in_W/(m_K)": 4.8}, "structure": {"cell": {"a": 3.97}, "sites": [["Cs", "1a", 0, 0, 0], ["Cl", "1b", 0.5, 0.5, 0.5]], "relaxed_in": "LDA", "starting_structure": "a measured one from the Crystallography Open Database"}, "notes_on_the_results": {"notes": ["Sound, from the elastic constants by the DFT code's LDA: in a polycrystal 3.13 km/s lengthwise and 1.78 in shear, from a bulk modulus of 24.8 GPa, a shear modulus of 14.1 GPa and a density of 4.47 g/cm³. Its acoustic impedance is 14.0 MRayl.", "The three waves' speeds in km/s are 3.15, 1.76 and 1.76 along a. Over all directions they range from 1.76 to 3.15.", "Debye temperature: 187 K, from a mean speed of 1.98 km/s, which is over the single crystal's directions and weights the slowest waves most.", "Cahill's model gives 0.37 W/(m K) at 300 K for the conductivity that its lattice would have as a glass, which is roughly the least that it could have.", "Slack's formula gives 4.8 W/(m K) at 300 K, for 2 atoms in the primitive cell and a Grüneisen parameter of 1.55, which is only guessed from Poisson's ratio, 0.26. No scattering of phonons was calculated."]}, "run_times": {"this_calculation": ["LDA relaxation in a fixed cell for the elastic constants, 2 runs (2 atoms, 250 k-points, 1 step): 2 to 3 s each on 4 vCPUs (Intel Xeon)."]}}